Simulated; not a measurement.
{"formula": "TiTaPd", "space_group": "P4/nmm", "property": "relaxed structure and formation energy", "method": {"name": "r²SCAN", "program": "dft", "known_error": "On alloys and other crystals with few anions or none in our tests, it missed measured formation enthalpies by 0.05 eV per atom and volumes by 1.5% on average. Its competing phases and elements may have used any of our builds. Put on one zero, their energies agreed within 0.13 meV per atom in nine of ten, but about one magnetic run in fifty ended in another state."}, "notes": ["A learned potential took the relaxation's first steps, and DFT finished it. No distortion of lower symmetry was looked for, except any that an order of spins or orbitals brings, so the crystal may be unstable against one.", "The values with spin–orbit coupling rest on a further run, with no atom moved. All the others leave it out.", "The hull is built from a list of measured and predicted phases of these elements, in the same method. Most of those were relaxed by a learned potential and then loosely by DFT, which in a few left the potential's cell as it was.", "In our tests the cohesive energies of 22 transition metals missed by 0.4 eV per atom on average, and a compound carries its elements' errors in proportion.", "The states at the Fermi level are averaged over about 0.1 eV.", "The formation energy is relative to ω-Ti (lower in r²SCAN than its usual form), bcc Ta and fcc Pd (ferromagnetic in r²SCAN, unlike the real metal; the moments lower that metal by about 10 meV per Pd atom).", "Our list of phases has no other structure of this formula, so none was compared."], "values": {"formation_energy_eV_per_atom": -0.323, "energy_above_hull_meV_per_atom": 50, "cohesive_energy_eV_per_atom": 5.9, "band_gap_eV": 0.0, "states_at_fermi_level_per_eV_per_atom": 0.73, "unenhanced_sommerfeld_coefficient_mJ_per_K2_per_mol_of_atoms": 1.71, "density_g_per_cm3": 11.37, "volume_Å3_per_atom": 16.32, "magnetic_order": "none", "formation_energy_with_spin_orbit_eV_per_atom": -0.322, "band_gap_with_spin_orbit_eV": 0.0, "states_at_fermi_level_with_spin_orbit_per_eV_per_atom": 0.73, "dimensions_of_bonding": 3, "is_polar": false, "nearest_neighbours_Å": {"Ti–Pd": 2.75, "Ta–Ta": 2.86}, "neighbours": {"Ti": "4 Pd at 2.75 Å and 8 Ti (4 at 2.79 and 4 at 2.86 Å) [cuboctahedron]", "Ta": "8 Ta (4 at 2.86 and 4 at 3.00 Å) and 4 Pd at 2.88 Å [cuboctahedron]", "Pd": "4 Ti at 2.75 Å, 4 Pd at 2.86 Å and 4 Ta at 2.88 Å [cuboctahedron]"}, "shortest_distances_of_other_pairs_Å": {"Ti–Ta": 3.91}, "lowest_mixture_of_other_formulas": [{"formula": "Ti2Pd3", "space_group": "Cmcm", "share_of_atoms": 0.417, "formation_energy_eV_per_atom": -0.616, "structure_is_from": "the Materials Project"}, {"formula": "Ta", "space_group": "P-42_1m", "share_of_atoms": 0.333, "formation_energy_eV_per_atom": -0.01, "lies_below_the_elements_reference": true, "structure_is_from": "the Materials Project"}, {"formula": "Ti2Pd", "space_group": "I4/mmm", "share_of_atoms": 0.25, "formation_energy_eV_per_atom": -0.453, "structure_is_from": "the Materials Project"}], "energy_above_that_mixture_meV_per_atom": 50}, "structure": {"origin_choice": 2, "cell": {"a": 2.863, "c": 11.947}, "sites": [["Ti", "2c", 0.25, 0.25, 0.0803], ["Ta", "2c", 0.25, 0.25, 0.4072], ["Pd", "2c", 0.25, 0.25, 0.7638]], "relaxed_in": "r²SCAN", "before_relaxation": {"source": "a calculated one from the Alexandria database", "space_group": "P4/nmm", "origin_choice": 2, "cell": {"a": 2.886, "c": 11.957}, "sites": [["Ti", "2c", 0.25, 0.25, 0.0796], ["Ta", "2c", 0.25, 0.25, 0.4072], ["Pd", "2c", 0.25, 0.25, 0.7644]]}}, "notes_on_the_results": {"notes": ["No lower state came from starting with parallel or opposed spins."]}, "run_times": {"relaxation_and_ground_state": ["The learned potential PET-MAD, first guess at the structure, which DFT may not use (6 atoms): 13 s on 4 vCPUs (AMD EPYC).", "r²SCAN single point, 16 runs: from 6 s (6 atoms, 288 k-points, light settings) to 24 s (12 atoms, 144 k-points, spin-polarised, light settings) on 4 vCPUs (AMD EPYC), summing to 3.6 min.", "r²SCAN single point (12 atoms, 144 k-points, spin-polarised, light settings): 11 s on 16 vCPUs (AMD EPYC).", "r²SCAN relaxation (6 atoms, 392 k-points, 6 steps): 18 s on 4 vCPUs (AMD EPYC).", "r²SCAN relaxation (6 atoms, 864 k-points, 4 steps): 8 s on 16 vCPUs (AMD EPYC).", "r²SCAN single point with band energies (6 atoms, 484 k-points, bands at 207 k-points): 21 s on 4 vCPUs (AMD EPYC).", "r²SCAN single point with density of states (6 atoms, 200 k-points, 1,600-point k-mesh for the density of states): 15 s on 4 vCPUs (AMD EPYC).", "r²SCAN+SOC single point with density of states (6 atoms, 200 k-points, 1,600-point k-mesh for the density of states): 14 s on 16 vCPUs (AMD EPYC).", "Together these used 28 vCPU-minutes."]}}